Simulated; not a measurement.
{"formula": "MgFePd4Ga2", "space_group": "P4/mmm", "property": "plasma frequency and Fermi velocity", "method": {"name": "r²SCAN", "program": "The DFT code and BoltzTraP2 26.3.1", "known_error": "In our tests on 28 metals, its plasma frequencies missed the measured ones by 13% in the median and were mostly too high, most of all in the magnets Fe and FeSn, at 1.7 and 2.6 times the measured."}, "notes": ["BoltzTraP2 interpolated the bands from 1496 irreducible k-points. The sums over the Fermi surface are at 300 K, without spin–orbit coupling. The plasma frequency is Drude's, unscreened. All electrons are taken to have one mean free path λ, which isn't calculated. Correlations that make electrons heavier are left out.", "These are the figures of the magnetic order that is given, and can change much with that order.", "The remaining notes are on the crystal's structure and ground state.", "r²SCAN puts the magnetic metals Cr, Fe and Co too low in energy beside many of their compounds, so one that has been made can seem unstable, most of all where that element is among its competing phases.", "r²SCAN can give a metal moments that are too large, or that the real one lacks, and can choose the wrong order."], "values": {"plasma_frequency_eV": 4.67, "rms_fermi_velocity_1e5_m_per_s": 5.17, "resistivity_times_mean_free_path_1e-16_ohm_m2": 12.8, "lowest_plasma_frequency_eV": 4.17, "highest_plasma_frequency_eV": 4.9, "resistivity_times_mean_free_path_along_best_axis_1e-16_ohm_m2": 11.8, "resistivity_times_mean_free_path_along_worst_axis_1e-16_ohm_m2": 15.5}, "structure": {"cell": {"a": 4.378, "c": 6.06}, "sites": [["Mg", "1a", 0, 0, 0], ["Fe", "1d", 0.5, 0.5, 0.5], ["Pd", "4i", 0, 0.5, 0.259], ["Ga", "1b", 0, 0, 0.5], ["Ga", "1c", 0.5, 0.5, 0]], "relaxed_in": "r²SCAN", "starting_structure": "a calculated one from the Open Quantum Materials Database"}, "ground_state": {"method": "r²SCAN", "program": "dft", "energy_above_hull_meV_per_atom": 56, "magnetic_order": "antiferromagnetic"}, "notes_on_the_results": {"notes": ["The plasma frequency is 4.90 eV in the ab plane and 4.17 along c, with a root mean square of 4.67. On their own k-mesh, these sums have 0.45 states per eV and atom at the Fermi level.", "The resistivity times λ is 11.8 × 10⁻¹⁶ Ω m² in the ab plane and 15.5 along c, with a harmonic mean of 12.8."]}, "run_times": {"this_property": ["r²SCAN single point with band energies, 14 runs (16 atoms, 384 k-points, spin-polarised): from 23 s (bands at 105 k-points) to 3.1 min (bands at 320 k-points) on 16 vCPUs, summing to 20 min.", "BoltzTraP2, band interpolation and Boltzmann transport, 5 runs (16 atoms): from 9 s (24 bands, 234 irreducible k-points) to 25 s (24 bands, 1,496 irreducible k-points) on 4 vCPUs (Intel Xeon), summing to 66 s.", "Together these used 5.4 vCPU-hours."]}}